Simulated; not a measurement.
{"formula": "NbVO4", "space_group": "P2_1/c", "property": "dielectric response", "method": {"name": "r²SCAN+U (U = 1 eV on V) finite displacements for the vibrations and the Born charges, by forces and Berry phases, and HSE06 perturbation theory for the electronic permittivity, at 0 K, in its magnetic order and averaged over that order's domains", "program": "dft", "known_error": "In our tests of this method on magnetic insulators in which HSE06 gave a value, most of them with a U, the electronic permittivity was typically 5% from the measured one (12 crystals, whose mean errors reached 10%), and the static one typically 7% (15, many measured at room temperature, whose mean errors reached 21%)."}, "notes": ["Perturbation theory here doesn't take r²SCAN with spin, so the electronic permittivity is HSE06's, on the same structure.", "The indices and the reflectance, at normal incidence, hold well below the gap and above the vibrations, and the polarisability is by Clausius and Mossotti's relation. A single permittivity is a mean over directions, and the single index and the reflectance follow from the mean electronic permittivity. The principal indices are listed lowest first, and the birefringence is their spread.", "Tensors have x along a and y in the plane of a and b, and a Born tensor is that of the atom at its site's listed position, with a row for each direction of the field. An element's sites are numbered in the structure's order.", "The listed frequencies are harmonic, at Γ and transverse, with each degenerate set given once. Stability away from Γ wasn't calculated.", "The remaining notes are on the crystal's structure and ground state.", "In our tests on oxides, the gap in r²SCAN with a U missed measured ones by 0.5 eV on average, and was about as often too wide as too narrow.", "r²SCAN+U can choose the wrong magnetic order, or give one to a crystal that really has none.", "With a U, an order of the d orbitals can distort a crystal far more than it really does."], "caution": "Some of these results are doubtful; see the notes after them.", "structure": {"cell": {"a": 4.9, "b": 4.533, "c": 11.703, "beta": 90.09}, "sites": [["Nb", "4e", 0.2459, 0.0044, 0.3275], ["V", "4e", 0.2524, 0.0005, 0.0654], ["O", "4e", 0.0723, 0.7428, 0.691], ["O", "4e", 0.0869, 0.735, 0.4375], ["O", "4e", 0.4183, 0.2476, 0.4377], ["O", "4e", 0.4249, 0.2166, 0.192]], "relaxed_in": "r²SCAN+U (U = 1 eV on V)", "starting_structure": "a calculated one from the Materials Project"}, "values": {"static_permittivity": 53.8, "electronic_permittivity": 5.94, "ionic_permittivity": 47.9, "refractive_index": 2.44, "principal_refractive_indices": [2.398, 2.443, 2.468], "birefringence": 0.069, "reflectance_below_the_gap": 0.175, "electronic_polarisability_Å3_per_formula_unit": 9.65, "static_permittivity_tensor": [[66.5, 0, 7.8], [0, 66.1, 0], [7.8, 0, 28.9]], "electronic_permittivity_tensor": [[5.92, 0, 0.17], [0, 5.97, 0], [0.17, 0, 5.92]], "born_charges_e": [{"site": "Nb", "mean": 7.82, "tensor": [[7.68, 0.13, 0.58], [-0.31, 8.15, 0.04], [0.2, -0.4, 7.62]]}, {"site": "V", "mean": 3.84, "tensor": [[3.93, -0.41, 0.41], [-0.48, 3.66, 0.11], [0.58, 0.4, 3.94]]}, {"site": "O1", "mean": -2.98, "tensor": [[-3.38, 1.85, -0.63], [2.06, -3.06, 0.69], [-0.64, 0.52, -2.49]]}, {"site": "O2", "mean": -2.72, "tensor": [[-2.28, -0.98, 0.37], [-1.17, -3.07, 1.75], [0.46, 1.65, -2.8]]}, {"site": "O3", "mean": -2.82, "tensor": [[-2.75, -1.34, -0.91], [-1.25, -2.85, -1.77], [-0.77, -1.53, -2.87]]}, {"site": "O4", "mean": -3.14, "tensor": [[-3.2, -1.7, 0.17], [-1.68, -2.84, 0.41], [0.18, 0.19, -3.4]]}], "infrared_active_frequencies_cm-1": [102, 117, 172, 186, 205, 258, 260, 270, 274, 294, 298, 308, 335, 340, 351, 366, 370, 380, 386, 416, 424, 439, 441, 449, 483, 495, 508, 533, 540, 555, 565, 768, 793], "permittivity_that_each_adds": [7.61, 3.92, 11.9, 7.95, 0.42, 3.64, 0.06, 1.38, 0.08, 0.91, 0.02, 0.84, 1.01, 0.6, 0.73, 0.91, 0.0, 0.09, 1.46, 1.09, 0.41, 0.2, 0.68, 0.33, 0.19, 0.0, 0.34, 0.75, 0.32, 0.01, 0.03, 0.01, 0.03], "other_optical_frequencies_cm-1": [93, 128, 153, 166, 178, 186, 189, 231, 243, 260, 278, 288, 297, 313, 326, 338, 360, 369, 387, 391, 409, 416, 420, 432, 434, 447, 458, 467, 480, 528, 535, 591, 596, 704, 764, 811], "highest_polar_longitudinal_frequency_cm-1": 833}, "ground_state": {"method": "r²SCAN+U", "program": "dft", "energy_above_hull_meV_per_atom": 19, "magnetic_order": "antiferromagnetic"}, "notes_on_the_results": {"notes": ["Of the 47.9 that the ions add to the mean permittivity, 11.9 comes from the vibration at 172 cm⁻¹ (kinetic energy 52% Nb and 45% O), 7.95 from that at 186 cm⁻¹ (47% Nb, 36% O and 17% V) and 7.61 from that at 102 cm⁻¹ (40% Nb, 39% V and 21% O). The polar vibrations' mean frequency, weighted by what each adds and taken over inverse squares, is 162 cm⁻¹.", "The lowest optical vibration's kinetic energy is 85% Nb, and the highest one's 98% O.", "Where the gap without exact exchange is narrow or closed, as it is here, HSE06's electronic permittivity can be far off.", "The structure's symmetry forbids piezoelectricity.", "A comparison in PBEsol, with a U of 2.4 eV on V, on the crystal relaxed again, gave no result. One of its runs stopped before its end. That relaxation, and any run in PBEsol with phonons or Berry phases, count in this record's times, but not in its values.", "The remaining notes are on the crystal's structure and ground state.", "The crystal's relaxation began in space group Pbcn with 24 atoms in the primitive cell, and didn't keep that symmetry.", "The crystal lies 19 meV per atom above another structure of this formula, one from OQMD in space group C2/m.", "Against the structure on which the magnetic orders were first compared, the lowest one's relaxation shifts atoms by up to 0.06 Å."]}, "run_times": {"this_property": ["r²SCAN+U finite-difference Γ-point phonons with their ground state (48 atoms, 48 k-points, spin-polarised): 90 min on 16 vCPUs (AMD EPYC).", "r²SCAN+U single point with Berry-phase polarisation, 73 runs (48 atoms, 144 k-points, spin-polarised): 1.8 to 6.5 min each on 16 vCPUs (AMD EPYC), summing to 6.1 h.", "HSE06 single point (48 atoms, 16 k-points, spin-polarised): 82 min on 16 vCPUs (AMD EPYC).", "HSE06 DFPT permittivity and Born charges with their ground state (48 atoms, 16 k-points, further k-points of its own for the field's response, spin-polarised): 33 min on 32 vCPUs (AMD EPYC).", "PBEsol+U single point, 3 runs (48 atoms, spin-polarised): from 12 s (18 k-points) to 42 s (96 k-points) on 16 vCPUs (AMD EPYC), summing to 69 s.", "PBEsol+U search for the lowest filling of the orbitals (48 atoms, 9 k-points, spin-polarised, light settings): 2.4 min on 16 vCPUs (AMD EPYC).", "PBEsol+U relaxation (48 atoms, 18 k-points, spin-polarised, 8 steps): 39 s on 16 vCPUs (AMD EPYC).", "PBEsol+U single point with band energies, 3 runs (48 atoms, 96 k-points, spin-polarised): from 45 s (bands at 25 k-points) to 85 s (bands at 54 k-points) on 16 vCPUs (AMD EPYC), summing to 3.0 min.", "PBEsol+U DFPT Γ-point phonons, permittivity and Born charges with their ground state, unfinished (48 atoms, 48 k-points, spin-polarised): 3.1 h on 16 vCPUs (AMD EPYC).", "Together these used 212 vCPU-hours."]}}